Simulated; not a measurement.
{"what": "Modifying a surface, as before an etch: O replaced by 2 F, on bare α-Al₂O₃(0001)", "coverage": "4 exchanges in the cell, which is 2.9 per nm², or 4/7 for each (1×1) cell of the unreconstructed face", "series": "The coverage changes, through 1, 4, 7, 10 and 14 in the cell.", "method": "Plane-wave PAW DFT in our DFT code, with a smooth cutoff centred on 570 eV, a Γ-centred 2×2 mesh, a dipole correction, and Gaussian smearing of 0.02 eV, extrapolated to zero. Slabs and gases were relaxed in r²SCAN+rVV10. RPBE, rev-vdW-DF2 and HSE06 are single points on the r²SCAN+rVV10 structures and lattice, and of those only rev-vdW-DF2 has dispersion. The cell keeps the untreated lattice, so a modified layer can be strained. Energies have no zero-point, thermal or spin–orbit terms, and none is a barrier. Each slab's energy had a search for lower electronic states, spin-polarised ones included (a lighter one in HSE06). Each gas is the lowest of a few shapes, in each functional's own lowest spin, which needn't be the measured ground state.", "starting_surface": "Al₅₆O₈₄, over 137.0 Å². The slab was cut from the bulk crystal, with 4 Al–O₃–Al layers, of which the lowest is held. Its back is bare and relaxed.", "search": "Basin hopping with short anneals, on the learned potentials PET-MAD-XS and PET-MAD-S (1.6), which have no spin, tried 9,553 structures, with the added atoms on the surface, in its bonds and beneath it. From the lowest, 200 more were tried on another learned potential. The lowest structures at a neighbouring coverage (after a further search) and with other added elements were also tried here, first on a learned potential. The surface's own atoms could move, but none was added or lost beyond the exchange, which fixes only the net composition. A structure didn't count if a molecule had come off, if two like added atoms had bonded, if one lay among the held atoms, or if it stood over 6 Å above the starting top. DFT calculated 19 of them and relaxed 9, with PET-MAD-S choosing the optimiser's steps. The lowest in this cell needn't be the real surface's form, nor one that it can reach.", "known_errors": "This surface's values haven't been checked against measurements. On elemental metals, r²SCAN+rVV10 overbound 14 measured adatoms by a mean 12% of their bonds (0.41 eV), and RPBE erred by 5%. Against nine measured enthalpies of reactions among main-group gases, the bare electronic energies were off by a mean 2% (0.16 eV) in r²SCAN+rVV10, 8% in RPBE, 5% in rev-vdW-DF2 and 2% in HSE06. Against four of tungsten's fluorides, which also lack spin–orbit coupling, r²SCAN+rVV10 overbound by a mean 7% (0.9 eV). Removal energies haven't been checked against measurements, and aren't etch rates. They can jump by several eV between coverages, with how well the hole heals. Of about 1,600 whose remaining atoms another calculation also reached, a fifth were over 10% lower with the rest in its lowest known form. RPBE's removal energies can be far below the others'. In one test each on Si, TiN and HfO₂, relaxing the slabs in RPBE at its own volume raised them by 1, 5 and 19% (up to 0.65 eV), which closed under a fifth of that difference. A second search, twice as hard and from another seed, ended over 0.05 eV a cell above or below the first in 3 of 78 plain overlayers, and in 33 of 76 rebuilt layers. Those 33 differed by a median 3% of the mean reaction energy (0.04 eV), and four by over 10%. On the same structures and one k-point, VASP differed from our DFT code by a mean 0.7% in both 173 reaction energies (0.01 eV) and 100 removal energies (0.03 eV). Lower structures can still have been missed. A rebuilt layer's shift of levels depends on the structure that its search ended in, which all the methods share. In 76 such layers a second search moved it by a mean 22% (0.24 eV) in r²SCAN+rVV10, and by up to 2 eV, with a change of sign. It moved 78 plain overlayers' shifts by a mean 4%, and seven of those by 0.05 to 0.5 eV.", "lowest_structure_in_r²SCAN+rVV10": "Back bonds broken in the cell, besides those of the atoms that were exchanged: 0. Added atoms that lie beneath a neighbour: 1. Atoms other than H, N, O, S and halogens that lie over 1.2 Å from the starting places that they best match: 1 Al (up to 7.3 Å). New bonds among the surface's own atoms: 3 Al–O.", "reaction_energies_eV (negative is downhill)": [{"reaction": "O(surface) + 2 HF(g) → 2 F(surface) + H₂O(g)", "mean_from_the_starting_surface": {"r²SCAN+rVV10": -2.96, "RPBE": -2.59, "rev-vdW-DF2": -2.74, "HSE06": -2.72}, "methods_on_its_sign": "they agree", "mean_from_1_to_4_in_the_cell": {"r²SCAN+rVV10": -3.07, "RPBE": -2.65, "rev-vdW-DF2": -2.83, "HSE06": -2.81}}, {"reaction": "O(surface) + F₂(g) → 2 F(surface) + 1/2 O₂(g)", "mean_from_the_starting_surface": {"r²SCAN+rVV10": -6.1, "RPBE": -5.62, "rev-vdW-DF2": -5.74, "HSE06": -5.92}, "methods_on_its_sign": "they agree"}], "taking_off_an_atom": {"about": "The energy to take one atom of the surface into the gas, alone or with ligands from within 5 Å. PET-MAD-S ranked up to 12 unlike atoms that have enough within that reach, mostly with only their own and the nearest others, and DFT relaxed what the easiest of those left behind. That had no further search, so each value is an upper bound on its reaction's energy in this cell. A lone atom was taken from a modified site. Bonds and moves are net changes, since a like atom can drop into the hole. Only these products were tried.", "from_this_surface": [{"leaves_as": "AlF₃(g)", "its_unpaired_electrons_in_r²SCAN+rVV10": 0, "energy_eV": {"r²SCAN+rVV10": 5.8, "RPBE": 4.31, "rev-vdW-DF2": 5.26, "HSE06": 5.08}, "methods_on_the_sign": "they agree", "bonds_cut": {"Al–O": 3, "Al–F": 3}, "its_ligands": "It had 3 of its 3 ligands already.", "atoms_tried": 12, "largest_move_of_the_rest_Å": 0.36}]}, "the_modified_layer": {"about": "All in r²SCAN+rVV10, as means over each group. For the surface's own atoms, two numbers are the values before and after the modification. Bonds are judged by distance. A back bond joins two of the starting surface's atoms, other than H and terminal groups, and counts as broken once it's 25% longer or another atom has gone into it. ICOHP (more negative for a stronger covalent bond, and not a bond energy) and the bond order ICOBI come from our DFT code's own, still provisional projection, and compare only between bonds of the same elements. Bader's charges are left out where their basins are in doubt. Löwdin's depend on the projection, and show only trends.", "added_atoms": [{"atoms": "6 F, bonded to 2 Al", "height_over_those_Å": 1.07, "Bader_charge_e": -0.9, "Löwdin_charge_e": -0.46, "F–Al": {"length_Å": 1.835, "range_Å": [1.76, 1.88], "ICOHP_eV": -5.02, "ICOBI": 0.37}}, {"atoms": "1 F, bonded to 3 Al, with at least one of those over 0.6 Å above it", "height_over_those_Å": 0.54, "Bader_charge_e": -0.93, "Löwdin_charge_e": -0.42, "F–Al": {"length_Å": 1.958, "range_Å": [1.86, 2.14], "ICOHP_eV": -3.74, "ICOBI": 0.27}}, {"atoms": "1 F, bonded to 1 Al", "height_over_those_Å": 1.63, "Bader_charge_e": -0.88, "Löwdin_charge_e": -0.54, "F–Al": {"length_Å": 1.647, "ICOHP_eV": -7.77, "ICOBI": 0.66}}], "lowest_and_highest_added_atom_over_the_starting_top_Å": [-0.26, 2.2], "mean_distance_to_the_nearest_like_added_atom_Å": {"F": 2.78}, "the_surface's_atoms": [{"atoms": "7 Al, bonded to 1 F of the added atoms", "rise_Å": 0.15, "Bader_charge_e": [2.58, 2.6], "change_of_Löwdin_charge_e": 0.04, "back_bonds_an_atom": {"before": 4.7, "kept": 4.1, "lost_in_the_exchange": 0.6}, "kept_back_bonds": {"to": "O", "length_Å": [1.835, 1.851], "ICOHP_eV": [-5.41, -5.23], "ICOBI": [0.486, 0.463]}}, {"atoms": "3 Al, bonded to 2 F of the added atoms", "rise_Å": 0.12, "Bader_charge_e": [2.58, 2.61], "change_of_Löwdin_charge_e": 0.06, "back_bonds_an_atom": {"before": 5.0, "kept": 3.3, "lost_in_the_exchange": 1.7}, "kept_back_bonds": {"to": "O", "length_Å": [1.87, 1.84], "ICOHP_eV": [-5.06, -5.33], "ICOBI": [0.444, 0.462]}}, {"atoms": "1 Al, bonded to 3 F of the added atoms", "rise_Å": 1.05, "Bader_charge_e": [2.55, 2.62], "change_of_Löwdin_charge_e": 0.02, "back_bonds_an_atom": {"before": 3.0, "kept": 0.0, "lost_in_the_exchange": 3.0, "new": {"O": 3.0}}}], "broken_back_bonds_in_the_cell": 0}, "levels_eV": {"about": "The edges are the highest filled and lowest empty levels on the mesh, from the vacuum over the top face. The whole slab's are often states of its untreated back. They are a thin slab's, which may be surface states, and aren't the bulk's ionisation energy or electron affinity.", "edges": {"r²SCAN+rVV10": {"before": {"whole_slab": [-6.65, -1.29]}, "after": {"whole_slab": [-7.42, -2.12]}}, "HSE06": {"before": {"whole_slab": [-7.37, -1.19]}, "after": {"whole_slab": [-8.25, -2.09]}}}, "rise_of_the_vacuum_level_over_the_held_atoms'_potential": {"r²SCAN+rVV10": 0.9, "RPBE": 0.9, "rev-vdW-DF2": 0.86, "HSE06": 0.97}}, "other_structures": {"others_that_r²SCAN+rVV10_relaxed_to_within_0.01_to_0.2_eV_a_cell": 1, "some_with_other_sites_or_bonds (which needn't be the next lowest)": [{"r²SCAN+rVV10_energy_above_this_one_eV_a_cell": 0.34, "added_atoms": "7 F bonded to 2 Al; 1 F bonded to 1 Al. Broken bonds of the surface's own: 0. New ones: 4."}]}, "structure": {"about": "Relaxed in r²SCAN+rVV10, in Cartesian Å, and without its 63 deepest atoms.", "cell": [[12.576, 0.0, 0.0], [-6.288, 10.891, 0.0], [0.0, 0.0, 26.0]], "added": ["F 0.01 7.37 10.97", "F 6.93 8.88 10.64", "F 5.10 6.68 10.64", "F 4.08 9.35 10.63", "F -0.32 8.83 8.66", "F 5.13 2.72 8.55", "F -2.20 10.83 8.55", "F 6.95 0.36 8.50"], "others": ["Al 5.37 8.30 9.81", "Al 0.02 7.13 9.34", "Al -4.54 8.85 9.14", "Al 4.53 5.74 9.13", "Al 3.56 10.30 9.12", "Al 8.96 4.15 8.79", "Al 0.91 2.58 8.77", "O -2.98 8.29 8.67", "O 3.26 4.68 8.66", "O 9.57 1.04 8.66", "O 0.63 4.25 8.65", "O 8.67 5.82 8.65", "O -0.39 1.49 8.64", "O -2.04 3.55 8.64", "O 7.66 3.06 8.63", "O 2.49 2.00 8.63", "O -1.28 6.24 8.62", "O 1.53 6.71 8.60", "O 6.71 7.78 8.57", "O 4.25 7.42 8.56", "O 5.16 9.71 8.56", "O 6.03 5.12 8.56", "O -4.75 10.44 8.56", "O 2.25 9.33 8.54", "Al -0.90 4.69 7.78", "Al 8.07 1.55 7.77", "Al 3.60 3.13 7.77", "Al 2.64 7.78 7.72", "Al 7.17 6.21 7.72", "Al -6.27 10.89 7.72", "Al -1.86 9.33 7.71", "Al -2.69 6.76 7.53", "Al 1.80 5.21 7.52", "Al 10.77 2.05 7.51", "Al 2.69 0.54 7.45", "Al 6.29 3.63 7.44", "Al 0.96 9.88 7.30", "Al 5.37 8.30 7.15", "O -0.67 10.27 6.51", "O 2.20 3.60 6.51", "O 9.20 2.52 6.51", "O -1.53 7.90 6.51", "O -0.61 3.20 6.50", "O -2.31 5.15 6.50", "O 8.28 7.20 6.49", "O 3.87 1.66 6.49", "O 6.70 2.03 6.49", "O 11.19 0.47 6.48", "O 2.98 6.35 6.48", "O 0.21 5.62 6.47", "O 7.48 4.77 6.47", "O 1.12 0.98 6.47", "O 4.71 4.06 6.46", "O -3.18 9.84 6.45", "O 1.28 8.27 6.44", "O 8.37 0.13 6.43", "O 6.57 9.45 6.41", "O 5.79 6.70 6.40", "O 3.78 8.76 6.40", "Al 5.39 1.04 5.64", "Al -0.02 7.24 5.62", "Al 9.00 4.15 5.60", "Al 0.90 2.61 5.60", "Al 4.47 5.68 5.59", "Al -4.46 8.81 5.59", "Al 3.60 10.41 5.57", "Al -0.89 4.67 5.20", "Al 3.60 3.10 5.18", "Al 8.08 1.57 5.17", "Al -1.79 9.33 5.15", "Al 7.19 6.21 5.14", "Al 0.01 0.02 5.14", "Al 2.68 7.78 5.14"]}, "run_times": ["r²SCAN+rVV10 relaxation of the starting surface in our DFT code, with other functionals' single points (140 atoms): 652 s on 16 vCPUs (AMD EPYC).", "r²SCAN+rVV10 relaxations of a gas in our DFT code, with other functionals' single points, 5 runs (2 to 4 atoms): 85 to 1,851 s each on 8 vCPUs (AMD EPYC).", "relaxations with the treatment undone, on the learned potential PET-MAD-S (1.6): 122 s on 16 vCPUs (AMD EPYC 9755).", "HSE06 single points in our DFT code, from r²SCAN+rVV10's states, 2 runs (140 to 144 atoms): 32 to 46 s each on one H200.", "basin hopping on the learned potentials PET-MAD-XS and PET-MAD-S (1.6), 4 runs (144 atoms): 3,389 to 4,048 s each on 16 vCPUs (AMD EPYC, Intel Xeon).", "random changes to structures, with no calculation: 10 s on 4 vCPUs (AMD EPYC).", "relaxations with a learned potential, and not DFT, 3 runs (144 atoms): 2 to 24 s each on one shared H100.", "r²SCAN+rVV10 relaxations of a coverage's candidates in our DFT code, with other functionals' single points (144 atoms): 2,258 s on 16 vCPUs (AMD EPYC).", "r²SCAN+rVV10 relaxations of the surfaces that products leave behind, in our DFT code, with other functionals' single points (140 atoms): 885 s on 16 vCPUs (AMD EPYC)."]}